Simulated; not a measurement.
{"material": "amorphous SiO₂/largely crystalline HfO₂ with an oxide layer of 50% Ca and 50% Sr", "family": "dipole layers between amorphous silica and largely crystalline hafnia", "design": {"dopant": "Sr", "codopant": "Ca", "share": 50}, "added_cations_1e14_per_cm2": {"Ca": 3.63, "Sr": 3.63}, "method": "Learned potentials made this structure. NEP89 quenched the two films, and PET-MAD relaxed them, and then, with every mass set to 25 u, melted the middle of the stack at 5000 K, held it at 3200 K for 4.5 ps, cooled it to 1400 K in 9 ps and then to 100 K, and relaxed it. r²SCAN at 500 eV (PAW, Γ point, dipole correction) then relaxed it for up to 12 steps, towards 0.12 eV/Å. Atoms tagged 0 stayed where the potentials put them, and those tagged 2 moved as one body. The undoped stacks' and crystalline oxides' values were calculated beforehand in the DFT code, with the same PAW files. A threshold shift is the vacuum step of a blank, which is the same stack with a layer of HfO₂, less this stack's.", "check_against_measurements": "This method missed its check: for six elements, differences between mean shifts were 0.32 V off, where 0.25 was allowed and predicting no change gives 0.44. That supports a large change's direction, and not its size. The other quantities are unchecked. No measured shift was compared for Ca. Measured with Sr alone, in other stacks: the most negative of five caps of unknown dose (Kirsch et al., Applied Physics Letters, 2008), whose shifts were 0.25 to 0.6 V in size (Sivasubramani et al., VLSI Symposium 2007).", "limits": "There is no silicon channel, gate metal or fixed charge, and the layer was put at the interface by hand. The potentials have no explicit long-range electrostatics. PET-MAD's energies favour large dipoles more than r²SCAN's do, so it probably exaggerates differences between layers. The slab's free faces can set its gap. The melt's height is fixed by an assumed volume for each oxide, which the added thickness mostly repeats.", "note": "This is one small glass. Its step scatters from glass to glass by 0.6 to 1.2 V, depending on the layer, so only the mean of many is a prediction. A state's shares are as the DFT code divides it among the atoms, and another division would give other shares.", "zero_of_the_shifts": "The blank only adds HfO₂ to HfO₂, which should shift nothing, yet its vacuum step lies 0.26 ± 0.05 V from that of the stack with no layer, for an unknown cause. So the zero of these shifts is unsure by about that much, and those from the blank were mostly more negative than the measured ones.", "threshold_shift_of_all_cells_V": {"mean": -1.178, "standard_error": 0.075, "cells": 127, "mean_from_the_stack_with_no_layer": -0.917}, "r2SCAN": {"vacuum_step_hafnia_less_silica_eV": 0.521, "slab_gap_eV": 3.702, "highest_filled_state_shares": {"O": 0.95, "Si": 0.0, "Hf": 0.04, "Sr": 0.0, "Ca": 0.0}, "lowest_empty_state_shares": {"O": 0.71, "Si": 0.26, "Hf": 0.0, "Sr": 0.02, "Ca": 0.0}, "threshold_shift_V": -1.437, "largest_force_left_eV_per_angstrom": 0.099, "dopants": {"Ca": {"effective_coordination_number": 5.49, "oxygen_bond_angstrom": 2.357, "share_of_its_oxygens_on_Si": 0.4, "share_of_its_oxygens_on_Hf": 0.72}, "Sr": {"effective_coordination_number": 5.2, "oxygen_bond_angstrom": 2.487, "share_of_its_oxygens_on_Si": 0.67, "share_of_its_oxygens_on_Hf": 0.38}}, "Si_O_Si_bridges": 41, "oxygens_on_one_Si": 14, "O_O_bonds": 0}, "structure_from_the_learned_potentials": {"cell_angstrom": [10.5, 10.5, 29.0], "elements": "O O O O O O O O O O Si O O Si O Si O Si Si Si O O Si O Si Si O O O O O O O O O Si Si Si Si O O O O Si Si Si Si O O O O O O Si O Si Si Si O Si Si O O O Si O O O O O O O O O Hf O O Hf O O O O Hf Hf O Hf Hf O O O O O O O Hf Hf Hf O O O Hf O O O O Hf O O O O O Hf Hf O O O O Hf O O O Hf Hf O O Hf Hf O O O Hf O Hf O O Hf Hf O Hf O Hf O O O O O Sr Ca Sr O O O O Sr Ca O Sr Ca O Ca", "tags": "1111110101100110011011001100011111101000000011001010110101000101010000002122121222221111211211111221122111122212122222112121221122222111112122111111111111111111", "positions_angstrom": [[2.325, 6.273, 12.847], [2.166, 4.854, 10.666], [9.138, 9.466, 10.789], [0.965, 0.093, 10.717], [10.48, 5.968, 14.334], [9.898, 3.078, 13.512], [4.453, 9.65, 6.916], [7.871, 0.552, 14.014], [8.537, 1.467, 6.467], [8.908, 6.734, 11.042], [3.205, 5.424, 11.783], [7.376, 3.233, 5.154], [0.946, 4.693, 7.156], [3.733, 3.073, 13.64], [5.632, 0.221, 10.757], [6.876, 3.673, 9.078], [5.668, 2.308, 6.679], [5.28, 9.371, 11.666], [1.065, 3.707, 10.482], [7.638, 4.477, 6.195], [7.537, 4.678, 10.147], [6.952, 2.117, 9.557], [7.037, 1.801, 5.94], [3.736, 7.984, 8.975], [0.908, 2.612, 13.298], [10.254, 10.186, 9.782], [4.227, 7.091, 6.568], [0.634, 2.072, 6.748], [2.06, 8.692, 7.049], [0.358, 7.908, 12.318], [1.284, 2.636, 11.683], [4.28, 6.197, 10.865], [6.08, 9.44, 13.084], [10.079, 4.286, 10.636], [1.547, 8.058, 14.57], [10.15, 5.696, 7.18], [9.332, 8.148, 11.728], [1.544, 3.213, 7.485], [5.978, 0.838, 9.326], [6.539, 0.26, 5.563], [0.088, 8.867, 8.882], [5.784, 6.479, 8.545], [7.687, 3.846, 7.693], [4.573, 2.698, 7.805], [4.712, 5.983, 17.093], [4.919, 7.175, 9.769], [0.469, 8.68, 7.3], [9.09, 5.178, 6.055], [5.818, 8.184, 10.671], [5.279, 3.87, 8.72], [3.717, 9.421, 11.933], [10.352, 9.984, 6.524], [0.966, 1.152, 14.01], [7.54, 9.459, 13.924], [9.738, 0.863, 8.654], [0.96, 6.906, 13.543], [5.798, 6.813, 6.938], [9.003, 5.4, 10.149], [4.536, 1.378, 8.761], [9.944, 0.983, 7.054], [3.575, 8.362, 7.386], [8.461, 8.422, 13.054], [6.461, 5.6, 6.108], [3.736, 1.623, 12.953], [6.073, 9.755, 6.779], [2.121, 3.468, 14.016], [9.519, 5.755, 8.673], [6.605, 8.215, 6.627], [3.15, 3.108, 7.145], [6.627, 10.364, 8.195], [1.504, 2.949, 9.073], [10.481, 7.232, 6.783], [4.549, 1.339, 22.028], [2.295, 7.878, 19.79], [1.047, 8.06, 23.418], [1.044, 9.314, 21.835], [0.749, 4.532, 18.307], [6.296, 5.475, 22.317], [7.525, 2.952, 18.601], [1.049, 6.588, 22.03], [6.295, 4.1, 23.788], [8.043, 9.316, 21.835], [9.796, 5.477, 22.318], [4.548, 2.808, 23.419], [2.785, 10.165, 15.534], [0.944, 9.493, 19.719], [0.898, 6.326, 19.235], [10.104, 8.01, 19.271], [8.046, 6.591, 22.028], [0.202, 2.703, 16.287], [4.393, 2.683, 19.475], [1.05, 4.062, 21.838], [8.152, 3.153, 16.0], [6.371, 0.395, 20.09], [2.321, 8.312, 16.4], [1.309, 0.896, 16.277], [3.986, 0.952, 18.679], [2.798, 1.661, 23.845], [2.796, 4.102, 23.796], [2.625, 0.268, 20.148], [6.538, 9.592, 18.46], [9.792, 1.662, 23.845], [2.798, 6.912, 23.846], [6.387, 5.408, 20.173], [8.618, 5.531, 17.879], [9.177, 1.852, 14.949], [2.478, 1.747, 17.692], [6.296, 9.352, 23.793], [8.047, 1.344, 22.019], [4.547, 6.59, 22.026], [1.24, 9.734, 17.638], [9.794, 0.226, 22.318], [4.561, 4.609, 19.648], [6.295, 6.909, 23.845], [9.796, 6.912, 23.844], [4.552, 9.315, 21.833], [4.544, 4.063, 21.837], [2.796, 0.226, 22.318], [6.372, 8.145, 20.01], [9.892, 0.157, 20.267], [1.046, 1.338, 22.035], [4.368, 8.042, 20.029], [4.548, 8.06, 23.417], [9.921, 2.465, 19.252], [2.797, 9.353, 23.787], [8.046, 2.81, 23.414], [7.991, 6.657, 19.463], [7.627, 7.942, 17.903], [8.046, 4.068, 21.832], [6.301, 1.659, 23.842], [8.046, 8.06, 23.419], [9.795, 4.103, 23.789], [6.299, 0.223, 22.317], [9.718, 5.717, 20.248], [2.74, 5.262, 20.187], [8.214, 1.436, 19.672], [9.326, 3.648, 17.768], [9.964, 0.229, 15.891], [1.046, 2.812, 23.422], [4.398, 9.328, 18.548], [2.797, 5.474, 22.322], [9.791, 9.353, 23.79], [8.197, 0.146, 18.171], [6.07, 5.587, 16.398], [4.602, 3.005, 14.972], [7.422, 8.804, 15.367], [4.981, 0.501, 14.878], [1.481, 2.91, 19.809], [8.092, 6.372, 15.576], [3.75, 6.943, 16.205], [4.064, 4.529, 17.565], [1.125, 6.985, 17.262], [4.676, 6.596, 18.629], [1.801, 4.706, 16.163], [9.423, 9.036, 17.172], [5.486, 0.762, 17.316], [3.075, 1.073, 10.739], [6.013, 3.206, 16.821], [4.049, 4.268, 12.544], [1.793, 9.78, 13.021]]}, "structure_after_r2SCAN": {"cell_angstrom": [10.5, 10.5, 29.0], "elements": "O O O O O O O O O O Si O O Si O Si O Si Si Si O O Si O Si Si O O O O O O O O O Si Si Si Si O O O O Si Si Si Si O O O O O O Si O Si Si Si O Si Si O O O Si O O O O O O O O O Hf O O Hf O O O O Hf Hf O Hf Hf O O O O O O O Hf Hf Hf O O O Hf O O O O Hf O O O O O Hf Hf O O O O Hf O O O Hf Hf O O Hf Hf O O O Hf O Hf O O Hf Hf O Hf O Hf O O O O O Sr Ca Sr O O O O Sr Ca O Sr Ca O Ca", "tags": "1111110101100110011011001100011111101000000011001010110101000101010000002122121222221111211211111221122111122212122222112121221122222111112122111111111111111111", "positions_angstrom": [[2.282, 6.323, 12.794], [2.016, 4.966, 10.587], [9.042, 9.461, 10.718], [0.879, 0.1, 10.738], [10.414, 5.984, 14.198], [9.749, 3.164, 13.325], [4.453, 9.65, 6.916], [7.716, 0.603, 13.744], [8.537, 1.467, 6.467], [8.861, 6.737, 11.016], [3.099, 5.436, 11.717], [7.376, 3.233, 5.154], [0.946, 4.693, 7.156], [3.546, 3.012, 13.528], [5.615, 0.209, 10.739], [6.876, 3.673, 9.078], [5.668, 2.308, 6.679], [5.189, 9.35, 11.597], [1.002, 3.738, 10.446], [7.638, 4.477, 6.195], [7.492, 4.703, 10.136], [6.954, 2.116, 9.548], [7.037, 1.801, 5.94], [3.736, 7.984, 8.975], [0.747, 2.643, 13.203], [10.202, 10.176, 9.781], [4.227, 7.091, 6.568], [0.634, 2.072, 6.748], [2.06, 8.692, 7.049], [0.295, 7.96, 12.243], [1.243, 2.666, 11.62], [4.24, 6.153, 10.825], [5.935, 9.387, 13.029], [9.991, 4.236, 10.581], [1.427, 8.117, 14.507], [10.15, 5.696, 7.18], [9.264, 8.166, 11.688], [1.544, 3.213, 7.485], [5.978, 0.838, 9.326], [6.539, 0.26, 5.563], [0.088, 8.867, 8.882], [5.784, 6.479, 8.545], [7.687, 3.846, 7.693], [4.573, 2.698, 7.805], [4.39, 6.001, 16.891], [4.9, 7.149, 9.763], [0.469, 8.68, 7.3], [9.09, 5.178, 6.055], [5.794, 8.162, 10.649], [5.279, 3.87, 8.72], [3.62, 9.399, 11.782], [10.352, 9.984, 6.524], [0.715, 1.183, 13.893], [7.418, 9.516, 13.792], [9.738, 0.863, 8.654], [0.9, 6.967, 13.472], [5.798, 6.813, 6.938], [8.965, 5.405, 10.139], [4.536, 1.378, 8.761], [9.944, 0.983, 7.054], [3.575, 8.362, 7.386], [8.357, 8.441, 12.987], [6.461, 5.6, 6.108], [3.468, 1.534, 12.884], [6.073, 9.755, 6.779], [1.973, 3.441, 13.97], [9.519, 5.755, 8.673], [6.605, 8.215, 6.627], [3.15, 3.108, 7.145], [6.627, 10.364, 8.195], [1.504, 2.949, 9.073], [10.481, 7.232, 6.783], [4.149, 1.349, 21.794], [1.934, 7.904, 19.648], [0.647, 8.07, 23.184], [0.644, 9.324, 21.601], [0.36, 4.567, 18.115], [5.896, 5.486, 22.083], [7.201, 2.977, 18.403], [0.649, 6.599, 21.796], [5.895, 4.111, 23.554], [7.643, 9.326, 21.601], [9.396, 5.487, 22.084], [4.149, 2.819, 23.185], [2.549, 10.258, 15.408], [0.563, 9.505, 19.515], [0.558, 6.341, 19.065], [9.767, 8.024, 19.028], [7.646, 6.602, 21.794], [-0.082, 2.77, 16.091], [4.251, 2.723, 19.148], [0.65, 4.073, 21.604], [7.843, 3.172, 15.79], [5.933, 0.399, 19.835], [2.175, 8.412, 16.372], [1.025, 0.952, 16.138], [3.685, 0.972, 18.523], [2.398, 1.671, 23.611], [2.396, 4.112, 23.562], [2.285, 0.28, 19.931], [6.167, 9.586, 18.208], [9.392, 1.672, 23.611], [2.398, 6.922, 23.612], [6.007, 5.429, 19.938], [8.264, 5.546, 17.669], [8.94, 1.94, 14.744], [2.173, 1.806, 17.563], [5.896, 9.362, 23.559], [7.647, 1.354, 21.785], [4.147, 6.601, 21.792], [0.914, 9.801, 17.462], [9.394, 0.236, 22.084], [4.188, 4.637, 19.424], [5.895, 6.92, 23.61], [9.396, 6.922, 23.61], [4.153, 9.325, 21.599], [4.144, 4.074, 21.603], [2.396, 0.236, 22.084], [5.981, 8.169, 19.759], [9.506, 0.16, 20.034], [0.646, 1.349, 21.801], [3.984, 8.08, 19.803], [4.148, 8.07, 23.183], [9.571, 2.426, 19.0], [2.397, 9.363, 23.552], [7.647, 2.82, 23.18], [7.62, 6.67, 19.246], [7.29, 7.948, 17.677], [7.647, 4.078, 21.598], [5.901, 1.669, 23.608], [7.646, 8.071, 23.185], [9.395, 4.114, 23.555], [5.899, 0.234, 22.083], [9.331, 5.744, 20.024], [2.339, 5.245, 19.952], [7.837, 1.442, 19.456], [8.987, 3.665, 17.564], [9.653, 0.336, 15.748], [0.647, 2.822, 23.188], [3.959, 9.276, 18.212], [2.398, 5.484, 22.088], [9.392, 9.364, 23.556], [7.808, 0.155, 17.962], [5.774, 5.578, 16.258], [4.525, 2.939, 14.766], [7.265, 8.932, 15.26], [4.815, 0.467, 14.76], [1.087, 2.918, 19.593], [7.744, 6.438, 15.463], [3.561, 7.037, 15.969], [3.678, 4.569, 17.303], [0.983, 7.031, 17.146], [4.284, 6.596, 18.434], [1.452, 4.806, 16.001], [9.083, 9.114, 16.959], [5.154, 0.728, 17.12], [2.978, 1.048, 10.649], [5.699, 3.224, 16.691], [3.856, 4.174, 12.392], [1.759, 9.867, 13.035]]}, "run_times": ["melt and quench of 2 cells with the learned potential PET-MAD, 64 runs (160 atoms): 1,929 to 5,325 s each on 4 vCPUs (AMD EPYC, Intel Xeon).", "r²SCAN relaxation, 127 runs (160 atoms): 106 to 887 s each on 16 vCPUs (AMD EPYC, Intel Xeon).", "HSE06 single point, 4 runs (160 atoms): 398 to 723 s each on 16 vCPUs (AMD EPYC, Intel Xeon)."]}